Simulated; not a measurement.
{"formula": "MnSn3", "space_group": "Cmce", "property": "Mössbauer parameters", "of": {"nucleus": "119Sn"}, "method": {"name": "r²SCAN", "program": "dft", "known_error": "In our tests its isomer shifts missed 27 measured ones by 0.12 mm/s on average, and its splittings were typically a quarter off, and too large for tin(II)."}, "notes": ["The parameters are for atoms at rest. Velocities are for the γ ray of 23.87 keV. The splitting has the sign of eQVzz, for the excited level's tabulated quadrupole moment Q of −132 mb (Stone, IAEA, INDC(NDS)-0833, 2021). A site's number counts its element's sites in the structure's order.", "The hyperfine field rests on the calculated magnetic order, leaves out its orbital and dipolar parts, and isn't given as a value. At Sb in Pd₂MnSb it was 15% too large (Phys. Rev. C 13, OSTI 7362589).", "The isomer shift is against CaSnO₃ or SnO₂, from the density at the nucleus by a straight line that is fitted to the measured shifts of 27 sites. How well it ranks similar crystals hasn't been tested.", "Spin–orbit coupling is left out, which can move the gradients at and beside Sn. In our tests it moved some heavy elements' by next to nothing, and Bi's in Bi₂Se₃ by over half.", "The gradients are those of the magnetic state, whose order, uneven filling of the orbitals or slight distortion can give a site a gradient or an asymmetry that the structure's symmetry forbids.", "The remaining notes are on the crystal's structure and ground state.", "r²SCAN puts grey tin, the reference for Sn, about 0.1 eV per atom too far below white tin, the metal (against the real difference in Mehl et al., arXiv:2010.07168). So a metal's formation energy can be about 0.1 eV too high for each Sn atom, as our fit to measured intermetallics also finds, with a wide scatter. That changes its energy above the hull only where elemental Sn is a competing phase.", "r²SCAN can give a metal moments that are too large, or that the real one lacks, and can choose the wrong order."], "caution": "The crystal's structure or ground state is in some doubt; see the notes after the results.", "values": {"sites": {"Sn1": {"isomer_shift_mm_per_s": 2.27, "quadrupole_splitting_mm_per_s": 1.07, "Vzz_1e21_V_per_m2": -12.1, "asymmetry": 0.61, "Vzz_axis": "at 36° to its shortest bond (to Mn)", "contact_hyperfine_field_T": null}, "Sn2": {"isomer_shift_mm_per_s": 2.28, "quadrupole_splitting_mm_per_s": -1.02, "Vzz_1e21_V_per_m2": 11.9, "asymmetry": 0.47, "Vzz_axis": "at 87° to its shortest bond (to Mn)", "contact_hyperfine_field_T": null}}, "mean_isomer_shift_mm_per_s": 2.28}, "structure": {"cell": {"a": 18.506, "b": 6.426, "c": 6.488}, "sites": [["Mn", "8d", 0.082, 0, 0], ["Sn", "8f", 0, 0.1646, 0.3324], ["Sn", "16g", 0.1697, 0.256, 0.752]], "relaxed_in": "r²SCAN", "starting_structure": "a guess, made by putting other elements into another crystal's structure, and relaxing or resizing it with learned potentials"}, "ground_state": {"method": "r²SCAN", "program": "dft", "energy_above_hull_meV_per_atom": 73, "magnetic_order": "antiferromagnetic"}, "notes_on_the_results": {"notes": ["At Sn1 the calculation gives a contact hyperfine field of zero.", "At Sn2 the calculation gives a contact hyperfine field of size 0.2 T.", "By Löwdin's projections, Sn1's valence shell holds 1.57 s and 2.73 p electrons, of which the p orbital along the axis of Vzz holds 1.04 electrons, and the two across it 0.84 each on average; Sn2's valence shell holds 1.54 s and 2.62 p electrons, of which the p orbital along the axis of Vzz holds 0.80 electrons, and the two across it 0.91 each on average. These counts move charge from anions to cations, so they compare only between sites with like neighbours, and to about 0.03 electron. In our tests an imbalance of under 0.2 electron followed the gradient poorly. In a few test crystals an s electron was worth about +3.6 mm/s of shift, and a p electron −0.4.", "The remaining notes are on the crystal's structure and ground state.", "Against the structure on which the magnetic orders were first compared, the lowest one's relaxation strains the crystal by up to 1.3% and shifts atoms by up to 0.08 Å."]}, "run_times": {"this_property": ["r²SCAN single point with electric field gradients, 2 runs (16 atoms, spin-polarised): 67 s (240 k-points) and 2.4 min (480 k-points) on 16 vCPUs (AMD EPYC).", "r²SCAN single point (16 atoms, 240 k-points, spin-polarised): 1.7 min on 16 vCPUs (AMD EPYC).", "Together these used 84 vCPU-minutes."]}}